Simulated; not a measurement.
{"formula": "Ta2V4Ga3N3", "space_group": "C2/c", "property": "Bader charges", "method": {"name": "r²SCAN, with Bader's analysis of the density", "program": "our DFT code", "known_error": "In our tests on over 100 crystals, our DFT code's and VASP's mean charges of an element differed by 0.01 e in the median, and by about 0.3 e at most, in perchlorates, where our DFT code's match a calculation with all the electrons."}, "notes": ["A Bader charge is not an oxidation state: in a salt it's usually smaller, and in an alloy it also counts how the atoms share the space.", "Our own script averages the atoms' charges, and gives any maximum of the density on a bond between two like atoms of a non-metal or metalloid to those atoms.", "Electrons between the atoms, as in an electride, count as an atom's unless the density has a maximum there.", "The values leave out spin–orbit coupling."], "caution": "The crystal's structure or ground state is in some doubt; see the notes after the results.", "values": {"mean_charges_e": {"Ta": 1.44, "V": 1.16, "Ga": -0.71, "N": -1.79}, "mean_basin_volumes_Å3": {"Ta": 14.0, "V": 9.6, "Ga": 17.5, "N": 9.8}}, "structure": {"cell": {"a": 8.977, "b": 5.185, "c": 13.1, "beta": 103.3}, "sites": [["Ta", "8f", 0.0512, 0.0848, 0.899], ["V", "8f", 0.1106, 0.4204, 0.0807], ["V", "8f", 0.2212, 0.415, 0.4192], ["Ga", "4e", 0, 0.5251, 0.25], ["Ga", "8f", 0.195, 0.1121, 0.2491], ["N", "4c", 0.25, 0.25, 0], ["N", "8f", 0.0806, 0.2416, 0.5]], "relaxed_in": "r²SCAN", "starting_structure": "a calculated one from the Open Quantum Materials Database"}, "ground_state": {"method": "r²SCAN", "program": "our DFT code", "energy_above_hull_meV_per_atom": 52, "magnetic_order": "antiferromagnetic"}, "notes_on_the_results": {"notes": ["The remaining notes are on the crystal's structure and ground state.", "Only some starts reach its moments, and DFT often gives such a metal moments that the real one lacks, so this one's may not be real."]}, "run_times": {"this_property": ["Our DFT code, r²SCAN single point with Bader charges (24 atoms, 300 k-points, spin-polarised): 5.2 min on 16 vCPUs (Intel Xeon)."]}}